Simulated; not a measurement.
{"formula": "Na3PO2S2", "space_group": "Pbca", "property": "spin–orbit splittings at the band edges", "method": {"name": "r²SCAN with spin–orbit coupling", "program": "dft", "known_error": "In our tests on 11 semiconductors with no atom heavier than tellurium, r²SCAN's split-off energies were typically 5% under the measured ones (in Carrier and Wei, arXiv:cond-mat/0403409), while its gaps are usually too narrow, and its spin splittings have had only one test against measurement (Sakano et al., arXiv:1205.3005)."}, "notes": ["The bands, and so the gap, were made self-consistent with spin–orbit coupling, with no atom moved.", "The crystal has an inversion, which with time reversal keeps every level twofold, so no band's spins are split.", "The remaining notes are on the crystal's structure and ground state.", "The gap in r²SCAN is typically 20 to 30% too narrow, by our tests."], "values": {"r²SCAN_gap_without_the_coupling_eV": 4.02, "r²SCAN_gap_with_the_coupling_eV": 4.01, "valence_top_at": "Γ", "conduction_bottom_at": "Γ", "valence_spin_splitting_meV": 0, "valence_spin_splitting_coefficient_α_eV_Å": 0, "conduction_spin_splitting_meV": 0, "conduction_spin_splitting_coefficient_α_eV_Å": 0}, "structure": {"cell": {"a": 5.843, "b": 17.423, "c": 11.295}, "sites": [["Na", "8c", 0.1445, 0.0561, 0.1709], ["Na", "8c", 0.1906, 0.7378, 0.1196], ["Na", "8c", 0.2333, 0.5915, 0.8772], ["P", "8c", 0.1726, 0.11, 0.4408], ["O", "8c", 0.0883, 0.6157, 0.0618], ["O", "8c", 0.2387, 0.5423, 0.3679], ["S", "8c", 0.1871, 0.71, 0.3753], ["S", "8c", 0.2265, 0.6, 0.6168]], "relaxed_in": "r²SCAN", "starting_structure": "a measured one from the Crystallography Open Database"}, "ground_state": {"method": "r²SCAN", "program": "dft", "energy_above_hull_meV_per_atom": 4, "magnetic_order": "none"}, "notes_on_the_results": {"notes": ["Without the coupling, neither edge is a threefold level that lies clear of the other bands, so no split-off energy is given."]}, "run_times": {"this_property": ["r²SCAN+SOC single point with band energies (64 atoms, 8 k-points, with a search for the band edges over many further k-points): 91 s on 16 vCPUs (Intel Xeon)."]}}